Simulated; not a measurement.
{"material": "Ba₀.₅Pb₀.₅SnO₃/LaInO₃ on LaInO₃(001)", "family": "junctions of perovskite oxides", "design": {"substrate": "LaInO3", "face": "001", "first": "Ba0.5Pb0.5SnO3", "second": "LaInO3"}, "junction": "Ba₀.₅Pb₀.₅SnO₃/LaInO₃ on LaInO₃(001)", "structure": "perovskite", "substrate": "LaInO₃", "face": "(001)", "method": {"program": "dft", "version": "0.2.0 for most permittivities and relaxations of superlattices", "settings": "PAW at 520 eV. Each layer is relaxed in r²SCAN as a strained bulk crystal. Its band edges are those of a dielectric-dependent hybrid, which is PBE0 with its share of exact exchange set once to the inverse of the layer's electronic permittivity in r²SCAN. r²SCAN adds the shifts from a finer k-mesh and from spin–orbit coupling. The potentials at the atoms of an r²SCAN superlattice line up the two layers, whose middles are held while the interfaces relax, and the barriers are the mean of its two interfaces'."}, "check_against_measurements": {"summary": "The barrier for holes was compared with five measured junctions (Schafranek et al., 2011; Treske et al., 2015; Baniecki et al., 2017; Kim et al., 2019; Hoffmann et al., 2026), which are too few for a verdict. Two of the five are photoemission values that their authors think 0.3 and 0.4 eV too small, and two more junctions were left out since laboratories disagree. Its mean error was 0.58 eV in a value, more than the measured values' mean size of 0.34 eV, and 0.43 eV in a change between two junctions, which beats predicting no change (0.73 eV) only through one of the five. Two barriers calculated as 1.1 eV were measured as 0.16 and 0.30 eV, and one calculated as −0.54 eV as 0.15 eV. HSE06, which hadn't been chosen beforehand, did better on the same five, with 0.37 eV in a value and 0.16 eV in a change. The barrier for electrons did worse than predicting no change, with a mean error of 1.2 eV on six junctions, whose values were derived from valence offsets and gaps, or from tunnelling fits that their authors call underestimates (Kim et al., 2017 and 2019; Cho et al., 2021). Alloys and the gaps are unchecked.", "properties": {"barrier for holes": {"bar": "missed, with too few cases, an error in a change of 0.43 eV, against a bar of 0.35 and 0.73 for predicting no change, and an error in a value of 0.58 eV, against a bar of 0.17", "least_change_taken_as_resolved": "0.75 eV"}}, "failed": {"barrier for electrons": "an error in a change of 0.83 eV, against a bar of 0.13 and 0.27 for predicting no change"}}, "warnings": "An alloy is one small ordered cell, the interfaces are undoped, and the atoms don't vibrate. Whether a layer could be grown, or would relax its strain, separate or take another structure, is untested. Each bulk layer keeps a centre of inversion, so a ferroelectric is calculated unpolarised. The superlattice's free planes can polarise. In five junctions with a titanate, barring their moves in the plane changed the r²SCAN line-up by up to 0.05 eV. Relaxed in the DFT code's r²SCAN, eleven alloys' lattice constants lay from 0.1% below to 0.8% above the interpolated ones, so an alloy's strains can be out by that much. Two B cations in equal amounts are in rock-salt order, whose gap may be far from a random alloy's. The layers share an AO plane at one interface and a BO₂ plane at the other, and the barriers are the mean of the two. Those planes leave no charge even where the cations' valences differ, so any electron gas is left out.", "definitions": "The barrier for electrons is the second layer's conduction edge less the first's, and that for holes is the first's valence edge less the second's. Of the four methods, the last is the result, and the only one that the check against measurements speaks of. The substrate only sets the lattice in the plane. Strain is positive under tension, against a lattice that in an alloy is interpolated linearly between calculated ones.", "barriers_from_the_first_layer_into_the_second_eV": {"r²SCAN": {"electrons": 1.791, "holes": -0.201}, "HSE06": {"electrons": 1.858, "holes": -0.217}, "dielectric-dependent hybrid": {"electrons": 1.917, "holes": -0.111}, "that hybrid with spin–orbit coupling": {"electrons": 1.932, "holes": -0.124}}, "calculated_alignment": "staggered (type II)", "layers": [{"material": "Ba₀.₅Pb₀.₅SnO₃", "is_an_ordered_model_of_an_alloy": true, "strains_along_the_cell_vectors_in_the_plane_percent": [0.66, 0.66], "principal_strains_in_the_plane_percent": [0.66, 0.66], "strain_along_the_growth_percent": -0.16, "mean_bonds_A": {"Sn–O": 2.069}, "mean_B_O_B_angles_degrees": {"in the plane": 171.3, "across the plane": 165.2}, "electronic_permittivity_r2scan": 4.89, "share_of_exact_exchange": 0.205, "orbitals_of_the_edges_r2scan": {"valence": {"O 2p": 0.847, "Pb 6s": 0.14}, "conduction": {"O 2s": 0.172, "O 2p": 0.172, "Sn 5s": 0.615, "Ba 6s": 0.011, "Pb 6s": 0.026}}, "gap_eV": {"r²SCAN": 1.894, "HSE06": 2.658, "dielectric-dependent hybrid": 2.974, "that hybrid with spin–orbit coupling": 2.972}, "structure_before_relaxing_A": {"symbols": ["O", "O", "O", "O", "O", "O", "O", "O", "O", "O", "O", "O", "Sn", "Sn", "Sn", "Sn", "Ba", "Pb", "Ba", "Pb"], "cell": [[5.839, 0.0, 0.0], [0.0, 5.839, 0.0], [0.0, 0.0, 8.170927]], "positions": [[1.313775, 1.605725, -0.204294], [4.233275, 1.313775, 0.204294], [1.605725, 4.525225, -0.204294], [4.525225, 4.233275, 0.204294], [0.29192, 0.0, 2.042732], [2.62758, 2.9195, 2.042732], [1.313775, 1.605725, 4.289758], [4.233275, 1.313775, 3.881169], [1.605725, 4.525225, 4.289758], [4.525225, 4.233275, 3.881169], [-0.29192, 0.0, 6.128195], [3.21142, 2.9195, 6.128195], [0.0, 0.0, 0.0], [2.9195, 2.9195, 0.0], [0.0, 0.0, 4.085464], [2.9195, 2.9195, 4.085464], [2.9195, 0.0, 2.042732], [0.0, 2.9195, 2.042732], [2.9195, 0.0, 6.128195], [0.0, 2.9195, 6.128195]]}, "structure_after_relaxing_A": {"symbols": ["O", "O", "O", "O", "O", "O", "O", "O", "O", "O", "O", "O", "Sn", "Sn", "Sn", "Sn", "Ba", "Pb", "Ba", "Pb"], "cell": [[5.839, 0.0, 0.0], [0.0, 5.839, 0.0], [0.0, 0.0, 8.189618]], "positions": [[1.376588, 1.542894, 8.024094], [4.299436, 1.379946, 0.005056], [1.539564, 4.459054, 8.184562], [4.462412, 4.296106, 0.165524], [0.122454, 0.234743, 2.047404], [2.679305, 2.803163, 2.047404], [1.376588, 1.542894, 4.260333], [4.299436, 1.379946, 4.089753], [1.539564, 4.459054, 4.099865], [4.462412, 4.296106, 3.929285], [5.716546, -0.234743, 6.142213], [3.159695, 3.035837, 6.142213], [0.0, -0.0, 0.0], [2.9195, 2.9195, 0.0], [0.0, -0.0, 4.094809], [2.9195, 2.9195, 4.094809], [2.946855, -0.028517, 2.047404], [0.135464, 2.778424, 2.047404], [2.892145, 0.028517, 6.142213], [-0.135464, 3.060576, 6.142213]]}}, {"material": "LaInO₃", "is_an_ordered_model_of_an_alloy": false, "strains_along_the_cell_vectors_in_the_plane_percent": [0.0, 0.0], "principal_strains_in_the_plane_percent": [-0.0, -0.0], "strain_along_the_growth_percent": -0.03, "mean_bonds_A": {"In–O": 2.169}, "mean_B_O_B_angles_degrees": {"in the plane": 145.2, "across the plane": 142.3}, "electronic_permittivity_r2scan": 4.48, "share_of_exact_exchange": 0.223, "orbitals_of_the_edges_r2scan": {"valence": {"O 2p": 0.937, "In 4d": 0.052, "La 4f": 0.008}, "conduction": {"O 2s": 0.246, "O 2p": 0.161, "In 5s": 0.34, "La 5s": 0.021, "La 6s": 0.221, "La 4f": 0.008}}, "gap_eV": {"r²SCAN": 3.483, "HSE06": 4.299, "dielectric-dependent hybrid": 4.78, "that hybrid with spin–orbit coupling": 4.78}, "structure_before_relaxing_A": {"symbols": ["O", "O", "O", "O", "O", "O", "O", "O", "O", "O", "O", "O", "In", "In", "In", "In", "La", "La", "La", "La"], "cell": [[5.839, 0.0, 0.0], [0.0, 5.839, 0.0], [0.0, 0.0, 8.257]], "positions": [[1.313775, 1.605725, -0.20644], [4.233275, 1.313775, 0.20644], [1.605725, 4.525225, -0.20644], [4.525225, 4.233275, 0.20644], [0.291929, 0.0, 2.06425], [2.627571, 2.9195, 2.06425], [1.313775, 1.605725, 4.33494], [4.233275, 1.313775, 3.92206], [1.605725, 4.525225, 4.33494], [4.525225, 4.233275, 3.92206], [-0.291929, 0.0, 6.19275], [3.211429, 2.9195, 6.19275], [0.0, 0.0, 0.0], [2.9195, 2.9195, 0.0], [0.0, 0.0, 4.1285], [2.9195, 2.9195, 4.1285], [2.9195, 0.0, 2.06425], [0.0, 2.9195, 2.06425], [2.9195, 0.0, 6.19275], [0.0, 2.9195, 6.19275]]}, "structure_after_relaxing_A": {"symbols": ["O", "O", "O", "O", "O", "O", "O", "O", "O", "O", "O", "O", "In", "In", "In", "In", "La", "La", "La", "La"], "cell": [[5.839, 0.0, 0.0], [0.0, 5.839, 0.0], [0.0, 0.0, 8.254455]], "positions": [[1.163292, 1.755191, 7.760958], [4.082792, 1.164309, 0.493497], [1.756208, 4.674691, 7.760958], [4.675708, 4.083809, 0.493497], [0.657483, 0.253598, 2.063614], [2.262017, 3.173098, 2.063614], [1.163292, 1.755191, 4.620725], [4.082792, 1.164309, 3.63373], [1.756208, 4.674691, 4.620725], [4.675708, 4.083809, 3.63373], [5.181517, -0.253598, 6.190842], [3.576983, 2.665902, 6.190842], [0.0, 0.0, 0.0], [2.9195, 2.9195, 0.0], [0.0, 0.0, 4.127228], [2.9195, 2.9195, 4.127228], [2.993059, -0.274889, 2.063614], [-0.073559, 2.644611, 2.063614], [2.845941, 0.274889, 6.190842], [0.073559, 3.194389, 6.190842]]}}], "superlattice": {"thicknesses_A": {"Ba₀.₅Pb₀.₅SnO₃": 22.5, "LaInO₃": 26.8}, "atoms_held": [1, 3, 6, 8, 11, 14, 17, 20, 23, 26, 29, 31, 34, 36, 39, 42, 45, 48, 51, 53, 56, 59, 63, 66, 70, 73, 76, 79, 82, 85, 89, 92, 95, 98, 102, 105, 108, 111, 115, 118], "structure_before_relaxing_A": {"symbols": ["O", "O", "O", "O", "O", "O", "O", "O", "O", "O", "O", "O", "O", "O", "O", "O", "O", "O", "O", "O", "O", "O", "O", "O", "O", "O", "O", "O", "O", "O", "O", "O", "O", "Sn", "Sn", "Sn", "Sn", "Sn", "Sn", "Sn", "Sn", "Sn", "Sn", "Sn", "Ba", "Ba", "Ba", "Pb", "Pb", "Pb", "Ba", "Ba", "Pb", "Pb", "Pb", "O", "O", "O", "O", "O", "O", "O", "O", "O", "O", "O", "O", "O", "O", "O", "O", "O", "O", "O", "O", "O", "O", "O", "O", "O", "O", "O", "O", "O", "O", "O", "O", "O", "O", "O", "O", "O", "O", "O", "In", "In", "In", "In", "In", "In", "In", "In", "In", "In", "In", "In", "In", "La", "La", "La", "La", "La", "La", "La", "La", "La", "La", "La", "La", "La"], "cell": [[5.839, 0.0, 0.0], [0.0, 5.839, 0.0], [0.0, 0.0, 49.348428]], "positions": [[1.376588, 1.542894, 49.182904], [1.376588, 1.542894, 8.024094], [1.376588, 1.542894, 16.213712], [4.299436, 1.379946, 8.194674], [4.299436, 1.379946, 16.384292], [1.539564, 4.459054, 49.343372], [1.539564, 4.459054, 8.184562], [1.539564, 4.459054, 16.37418], [4.462412, 4.296106, 8.355142], [4.462412, 4.296106, 16.54476], [0.122454, 0.234743, 2.047404], [0.122454, 0.234743, 10.237022], [0.122454, 0.234743, 18.42664], [2.679305, 2.803163, 2.047404], [2.679305, 2.803163, 10.237022], [2.679305, 2.803163, 18.42664], [1.376588, 1.542894, 4.260333], [1.376588, 1.542894, 12.449951], [1.376588, 1.542894, 20.639569], [4.299436, 1.379946, 4.089753], [4.299436, 1.379946, 12.279371], [4.299436, 1.379946, 20.468989], [1.539564, 4.459054, 4.099865], [1.539564, 4.459054, 12.289483], [1.539564, 4.459054, 20.479101], [4.462412, 4.296106, 3.929285], [4.462412, 4.296106, 12.118903], [4.462412, 4.296106, 20.308521], [5.716546, 5.604257, 6.142213], [5.716546, 5.604257, 14.331831], [3.159695, 3.035837, 6.142213], [3.159695, 3.035837, 14.331831], [3.159695, 3.035837, 22.521449], [0.0, 0.0, 0.0], [0.0, 0.0, 8.189618], [0.0, 0.0, 16.379236], [2.9195, 2.9195, 8.189618], [2.9195, 2.9195, 16.379236], [0.0, 0.0, 4.094809], [0.0, 0.0, 12.284427], [0.0, 0.0, 20.474045], [2.9195, 2.9195, 4.094809], [2.9195, 2.9195, 12.284427], [2.9195, 2.9195, 20.474045], [2.946855, 5.810483, 2.047404], [2.946855, 5.810483, 10.237022], [2.946855, 5.810483, 18.42664], [0.135464, 2.778424, 2.047404], [0.135464, 2.778424, 10.237022], [0.135464, 2.778424, 18.42664], [2.892145, 0.028517, 6.142213], [2.892145, 0.028517, 14.331831], [5.703536, 3.060576, 6.142213], [5.703536, 3.060576, 14.331831], [5.703536, 3.060576, 22.521449], [1.163292, 1.755191, 24.091566], [1.163292, 1.755191, 32.346021], [1.163292, 1.755191, 40.600476], [4.082792, 1.164309, 25.07856], [4.082792, 1.164309, 33.333015], [4.082792, 1.164309, 41.58747], [4.082792, 1.164309, 0.493497], [1.756208, 4.674691, 24.091566], [1.756208, 4.674691, 32.346021], [1.756208, 4.674691, 40.600476], [4.675708, 4.083809, 25.07856], [4.675708, 4.083809, 33.333015], [4.675708, 4.083809, 41.58747], [4.675708, 4.083809, 0.493497], [0.657483, 0.253598, 26.648677], [0.657483, 0.253598, 34.903132], [0.657483, 0.253598, 43.157587], [2.262017, 3.173098, 26.648677], [2.262017, 3.173098, 34.903132], [2.262017, 3.173098, 43.157587], [1.163292, 1.755191, 29.205788], [1.163292, 1.755191, 37.460243], [1.163292, 1.755191, 45.714698], [4.082792, 1.164309, 28.218793], [4.082792, 1.164309, 36.473248], [4.082792, 1.164309, 44.727703], [1.756208, 4.674691, 29.205788], [1.756208, 4.674691, 37.460243], [1.756208, 4.674691, 45.714698], [4.675708, 4.083809, 28.218793], [4.675708, 4.083809, 36.473248], [4.675708, 4.083809, 44.727703], [5.181517, 5.585402, 22.52145], [5.181517, 5.585402, 30.775905], [5.181517, 5.585402, 39.03036], [5.181517, 5.585402, 47.284815], [3.576983, 2.665902, 30.775905], [3.576983, 2.665902, 39.03036], [3.576983, 2.665902, 47.284815], [0.0, 0.0, 24.585063], [0.0, 0.0, 32.839518], [0.0, 0.0, 41.093973], [2.9195, 2.9195, 24.585063], [2.9195, 2.9195, 32.839518], [2.9195, 2.9195, 41.093973], [2.9195, 2.9195, -0.0], [0.0, 0.0, 28.712291], [0.0, 0.0, 36.966746], [0.0, 0.0, 45.221201], [2.9195, 2.9195, 28.712291], [2.9195, 2.9195, 36.966746], [2.9195, 2.9195, 45.221201], [2.993059, 5.564111, 26.648677], [2.993059, 5.564111, 34.903132], [2.993059, 5.564111, 43.157587], [5.765441, 2.644611, 26.648677], [5.765441, 2.644611, 34.903132], [5.765441, 2.644611, 43.157587], [2.845941, 0.274889, 22.52145], [2.845941, 0.274889, 30.775905], [2.845941, 0.274889, 39.03036], [2.845941, 0.274889, 47.284815], [0.073559, 3.194389, 30.775905], [0.073559, 3.194389, 39.03036], [0.073559, 3.194389, 47.284815]]}, "structure_after_relaxing_A": {"symbols": ["O", "O", "O", "O", "O", "O", "O", "O", "O", "O", "O", "O", "O", "O", "O", "O", "O", "O", "O", "O", "O", "O", "O", "O", "O", "O", "O", "O", "O", "O", "O", "O", "O", "Sn", "Sn", "Sn", "Sn", "Sn", "Sn", "Sn", "Sn", "Sn", "Sn", "Sn", "Ba", "Ba", "Ba", "Pb", "Pb", "Pb", "Ba", "Ba", "Pb", "Pb", "Pb", "O", "O", "O", "O", "O", "O", "O", "O", "O", "O", "O", "O", "O", "O", "O", "O", "O", "O", "O", "O", "O", "O", "O", "O", "O", "O", "O", "O", "O", "O", "O", "O", "O", "O", "O", "O", "O", "O", "O", "In", "In", "In", "In", "In", "In", "In", "In", "In", "In", "In", "In", "In", "La", "La", "La", "La", "La", "La", "La", "La", "La", "La", "La", "La", "La"], "cell": [[5.839, 0.0, 0.0], [0.0, 5.839, 0.0], [0.0, 0.0, 49.348428]], "positions": [[1.231244, 1.595958, 48.868599], [1.376588, 1.542894, 8.024094], [1.445037, 1.468124, 16.171329], [4.299436, 1.379946, 8.194674], [4.374292, 1.466105, 16.497194], [1.640306, 4.631685, 48.887295], [1.539564, 4.459054, 8.184562], [1.483543, 4.41152, 16.27161], [4.462412, 4.296106, 8.355142], [4.409848, 4.340414, 16.566225], [0.240518, -0.149104, 2.033948], [0.122454, 0.234743, 10.237022], [0.247597, 0.155069, 18.428384], [2.5888, 2.946546, 2.076585], [2.679305, 2.803163, 10.237022], [2.603952, 2.895509, 18.440662], [1.498456, 1.39423, 4.290223], [1.376588, 1.542894, 12.449951], [1.440811, 1.51676, 20.802784], [4.354606, 1.426149, 4.008691], [4.299436, 1.379946, 12.279371], [4.351029, 1.440033, 20.170383], [1.400718, 4.329245, 4.249324], [1.539564, 4.459054, 12.289483], [1.671201, 4.594813, 20.778519], [4.401379, 4.343761, 3.912158], [4.462412, 4.296106, 12.118903], [4.48157, 4.322482, 20.151235], [5.67095, 5.613676, 6.149854], [5.716546, 5.604257, 14.331831], [3.176604, 3.01642, 6.138451], [3.159695, 3.035837, 14.331831], [3.343113, 2.737543, 22.456318], [-0.029622, 0.018897, -0.040418], [0.0, 0.0, 8.189618], [0.011564, -0.006268, 16.383985], [2.9195, 2.9195, 8.189618], [2.871796, 2.928812, 16.385449], [0.005716, 0.032212, 4.100331], [0.0, 0.0, 12.284427], [-0.005305, -0.009825, 20.47091], [2.885182, 2.904183, 4.094826], [2.9195, 2.9195, 12.284427], [2.954425, 2.965925, 20.468282], [2.924588, 5.81734, 2.073703], [2.946855, 5.810483, 10.237022], [2.922361, 5.828334, 18.407477], [0.002377, 3.132906, 2.15045], [0.135464, 2.778424, 10.237022], [-0.105777, 2.776375, 18.378065], [2.905719, 0.016091, 6.155295], [2.892145, 0.028517, 14.331831], [5.730702, 3.097427, 6.148209], [5.703536, 3.060576, 14.331831], [5.871223, 2.818689, 22.51215], [1.202498, 1.714462, 24.166067], [1.163292, 1.755191, 32.346021], [1.166158, 1.755304, 40.59541], [4.098508, 1.150046, 24.951051], [4.082792, 1.164309, 33.333015], [4.089981, 1.173893, 41.600194], [4.119962, 1.110036, 0.091305], [1.908915, 4.788593, 24.213628], [1.756208, 4.674691, 32.346021], [1.756598, 4.675319, 40.598243], [4.676315, 4.086349, 25.060166], [4.675708, 4.083809, 33.333015], [4.673364, 4.091345, 41.595693], [4.758292, 4.08805, 0.202203], [0.648821, 0.237447, 26.647316], [0.657483, 0.253598, 34.903132], [0.662454, 0.258958, 43.145918], [2.270412, 3.162011, 26.647403], [2.262017, 3.173098, 34.903132], [2.26063, 3.172629, 43.145939], [1.175767, 1.744875, 29.203177], [1.163292, 1.755191, 37.460243], [1.145703, 1.763703, 45.702469], [4.100602, 1.17508, 28.173822], [4.082792, 1.164309, 36.473248], [4.071966, 1.144783, 44.76363], [1.757682, 4.665401, 29.210953], [1.756208, 4.674691, 37.460243], [1.771936, 4.688194, 45.68742], [4.686747, 4.075605, 28.202127], [4.675708, 4.083809, 36.473248], [4.685497, 4.075626, 44.742998], [5.336661, 5.95949, 22.447692], [5.179652, 5.584894, 30.770532], [5.181517, 5.585402, 39.03036], [5.276246, 5.613189, 47.283188], [3.583351, 2.660435, 30.772284], [3.576983, 2.665902, 39.03036], [3.502624, 2.730017, 47.248985], [0.044649, -0.071354, 24.571987], [0.0, 0.0, 32.839518], [0.000929, 0.002834, 41.089112], [2.910954, 2.928817, 24.583892], [2.9195, 2.9195, 32.839518], [2.921214, 2.921731, 41.088557], [2.961641, 2.937562, -0.012577], [0.00119, -0.007465, 28.704537], [0.0, 0.0, 36.966746], [0.022322, -0.009551, 45.201534], [2.930515, 2.920004, 28.705254], [2.9195, 2.9195, 36.966746], [2.899799, 2.920899, 45.200909], [2.998543, 5.568948, 26.603451], [2.993059, 5.564111, 34.903132], [2.998034, 5.563947, 43.161081], [5.775769, 2.62271, 26.626946], [5.765441, 2.644611, 34.903132], [5.763657, 2.645251, 43.160695], [2.898981, 0.233882, 22.564653], [2.842334, 0.272971, 30.771282], [2.845941, 0.274889, 39.03036], [2.873904, 0.27277, 47.271926], [0.080258, 3.191919, 30.764091], [0.073559, 3.194389, 39.03036], [0.038049, 3.152971, 47.306663]]}}, "run_times": ["r²SCAN relaxation of a strained layer in the DFT code, 4 runs (20 atoms): 38 to 165 s each on 16 vCPUs (AMD EPYC, Intel Xeon).", "r²SCAN bands and permittivity of a strained layer in the DFT code, 2 runs (20 atoms): 61 to 115 s each on 16 vCPUs (AMD EPYC).", "r²SCAN, HSE06, dielectric-dependent hybrid and spin–orbit levels of a strained layer in the DFT code, 2 runs (20 atoms): 147 to 256 s each on 16 vCPUs (AMD EPYC).", "r²SCAN relaxation of the superlattice (120 atoms): 871 s on 16 vCPUs (Intel Xeon)."]}